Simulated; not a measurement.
{"formula": "HfNiIrZn", "space_group": "I-4m2", "property": "optical response and colour of a metal", "method": {"name": "r²SCAN", "program": "dft", "known_error": "In our tests on 21 metals, its reflectance near 633 nm missed the measured one by 4 percentage points in the median, but by 19 to 28 in copper, TiN and AuAl₂, and in an earlier test by 38 in VN."}, "notes": ["The spectrum is that of independent particles, without local fields or spin–orbit coupling. The free electrons' damping isn't calculated, but taken as 0.1 eV. The transitions between bands are smeared by 0.1 eV, and their lifetimes, which would smooth peaks and dips, are left out.", "A reflectance is a flat surface's at normal incidence, and the colour is that of its mirror reflection in daylight. They and ε are means over polarisations. The film is free-standing and has that mean ε, and the sunlight is AM1.5G. The sphere is far smaller than the wavelength, and a value for a range is a mean over photon energy. The dip is the lowest clear local minimum from 390 to 750 nm, and its place is only rough.", "The lowest plasmon is taken as the first energy at which ε₁ rises through zero with an ε₂ under 2, or under 5 if that zero is sharp. The strongest peak of energy loss can lie far higher. Over 8 eV ε₁ often grazes zero, so the plasmon can be many eV wide, and another zero could have counted. Its energy hasn't been tested against measurement."], "values": {"unscreened_plasma_energy_of_free_electrons_eV": 4.95, "least_unscreened_plasma_energy_over_polarisations_eV": 2.63, "polarisation_of_plasmon_and_onset": "along c", "lowest_plasmon_eV": 16.6, "interband_onset_eV": null, "reflectance_percent": {"450 nm": 45, "550 nm": 51, "633 nm": 56, "650 nm": 57}, "permittivity_at_633_nm": {"ε1": -1.9, "ε2": 21}, "dip_in_reflectance": {"wavelength_nm": 420, "reflectance_percent": 43}, "interband_ε2": {"0.5 eV": 24, "0.75 eV": 33, "1 eV": 31, "1.25 eV": 27, "1.5 eV": 25, "2 eV": 19, "3 eV": 13, "5 eV": 12}, "plasmonic_quality_−ε1/ε2_at_633_nm": 0.09, "colour_CIELAB": {"L*": 77, "a*": 2, "b*": 6, "C*": 7}, "sunlight_absorbed_by_an_opaque_piece_percent": 41, "daylight_through_a_10_nm_film_percent": 26, "width_of_hyperbolic_range_eV": 0.0, "absorption_of_a_small_sphere_in_water_um2_per_um3": {"400 to 700 nm": 15, "700 to 1350 nm": 4.3}, "mean_interband_ε2_from_800_to_2500_nm": 29}, "structure": {"cell": {"a": 4.07, "c": 7.056}, "sites": [["Hf", "2a", 0, 0, 0], ["Ni", "2c", 0, 0.5, 0.25], ["Ir", "2d", 0, 0.5, 0.75], ["Zn", "2b", 0, 0, 0.5]], "relaxed_in": "r²SCAN", "starting_structure": "a calculated one from the Alexandria database"}, "ground_state": {"method": "r²SCAN", "program": "dft", "energy_above_hull_meV_per_atom": 48, "magnetic_order": "none"}, "notes_on_the_results": {"notes": ["The free electrons' plasma energy is 4.95 eV (2.6 across c and 7.7 along c). The plasmon is given for light polarised along c, where the crystal conducts best. That polarisation's ε₁ first rises through zero at 2.21 eV, but with an ε₂ of 10 that is too damped to count as a plasmon. The lowest zero that is sharp, or has little loss, is the plasmon at 16.60 eV.", "Up to 8 eV, the mean ε₂ of the transitions between bands has a local peak of 37 at 0.9 eV. For light polarised along c, the ε₂ of the transitions between bands is already over 1 at 0.3 eV, the lowest energy that is looked at, so no onset is given. A clear window, in which it stays under 1 just above the plasmon, is looked for only where the plasmon lies under 5 eV.", "At 633 nm, depending on the polarisation, it reflects 58% across c and 52% along c, a contrast of 7 points by the unrounded values.", "The absorption of a small sphere of it in water has no strong, clear peak between 0.5 and 5 eV, but rises to 40 μm² per μm³ by 5 eV. The sphere's plasmon needs ε₁ near −3.5 and a small ε₂.", "From 0.33 eV to 1.87 eV, ε₁ is negative for one polarisation and positive for another, and that is the widest of several such stretches. But to count as hyperbolic it has to be larger in size than ε₂ in both, and no such range is 0.05 eV wide. Within that stretch it comes nearest at 0.64 eV, where ε is 31 + 35i across c and −116 + 33i along c."]}, "run_times": {"this_property": ["r²SCAN single point with independent-particle optics (4 atoms, 972 k-points, 486-point k-mesh for the optics, 71 bands, k·p interpolation between the k-points): 49 s on 4 vCPUs (AMD EPYC)."]}}